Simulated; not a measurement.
{"formula": "BaPt(CN)4·4H2O", "space_group": "C2/c", "property": "electric field gradients and quadrupole couplings", "method": {"name": "r²SCAN+rVV10", "program": "dft", "known_error": "In our tests on 74 crystals, 83 quadrupole couplings of various elements lay typically 10% from the measured ones, and within 25% four times in five, though small ones can be far off."}, "notes": ["The gradients are for atoms at rest. Vzz is the tensor's principal value of largest size. A coupling is the size of eQVzz/h, for the isotope's tabulated quadrupole moment Q (Stone, IAEA, INDC(NDS)-0833, 2021). A site's number counts its element's sites in the structure's order.", "Spin–orbit coupling is left out, which can move the gradients at and beside Pt. In our tests it moved some heavy elements' by next to nothing, and Bi's in Bi₂Se₃ by over half.", "Our tests had no ²H, and no ¹⁴N in a molecule. Where water or a CH₃, NH₃ or NH₄ group turns, a measured coupling is an average, and can be far smaller.", "The remaining notes are on the crystal's structure and ground state.", "In our tests on compounds of Rh, Ir, Pd, Pt or Au with oxygen or a halogen, the gap in r²SCAN+rVV10 was typically 30 to 50% narrower than HSE06's, which may itself be too wide.", "With spin–orbit coupling a gap in r²SCAN+rVV10 is usually too narrow, so it needn't be nearer the real one than the gap without."], "caution": "Some of these results are doubtful; see the notes after them.", "values": {"sites": {"Ba": {"Vzz_1e21_V_per_m2": 2.64, "asymmetry": 0.81, "isotope": "137Ba", "quadrupole_coupling_size_MHz": 15.1, "highest_NQR_line_MHz": 8.33}, "Pt": {"Vzz_1e21_V_per_m2": null}, "C1": {"Vzz_1e21_V_per_m2": -5.81, "asymmetry": 0.01}, "C2": {"Vzz_1e21_V_per_m2": -5.4, "asymmetry": 0.06}, "O1": {"Vzz_1e21_V_per_m2": -13.5, "asymmetry": 0.82, "isotope": "17O", "quadrupole_coupling_size_MHz": 8.34, "highest_NQR_line_MHz": 2.27}, "O2": {"Vzz_1e21_V_per_m2": -14.0, "asymmetry": 0.78, "isotope": "17O", "quadrupole_coupling_size_MHz": 8.65, "highest_NQR_line_MHz": 2.37}, "N1": {"Vzz_1e21_V_per_m2": -7.03, "asymmetry": 0.04, "Vzz_axis": "towards a neighbouring C", "isotope": "14N", "quadrupole_coupling_size_MHz": 3.47, "highest_NQR_line_MHz": 2.64}, "N2": {"Vzz_1e21_V_per_m2": -7.29, "asymmetry": 0.05, "Vzz_axis": "towards a neighbouring C", "isotope": "14N", "quadrupole_coupling_size_MHz": 3.6, "highest_NQR_line_MHz": 2.75}, "H1": {"Vzz_1e21_V_per_m2": 3.23, "asymmetry": 0.12, "isotope": "2H", "quadrupole_coupling_size_MHz": 0.223, "highest_NQR_line_MHz": 0.174}, "H2": {"Vzz_1e21_V_per_m2": 3.81, "asymmetry": 0.12, "isotope": "2H", "quadrupole_coupling_size_MHz": 0.263, "highest_NQR_line_MHz": 0.205}, "H3": {"Vzz_1e21_V_per_m2": 3.99, "asymmetry": 0.11, "isotope": "2H", "quadrupole_coupling_size_MHz": 0.275, "highest_NQR_line_MHz": 0.214}, "H4": {"Vzz_1e21_V_per_m2": 3.93, "asymmetry": 0.1, "isotope": "2H", "quadrupole_coupling_size_MHz": 0.272, "highest_NQR_line_MHz": 0.211}}}, "structure": {"cell": {"a": 12.199, "b": 13.808, "c": 6.329, "beta": 108.53}, "sites": [["Ba", "4e", 0, 0.3671, 0.25], ["Pt", "4a", 0, 0, 0], ["C", "8f", 0.0693, 0.1306, 0.0433], ["C", "8f", 0.1543, 0.0623, 0.5819], ["O", "8f", 0.097, 0.4531, 0.9442], ["O", "8f", 0.1383, 0.3107, 0.6825], ["N", "8f", 0.1066, 0.209, 0.0684], ["N", "8f", 0.2438, 0.1005, 0.6273], ["H", "8f", 0.1128, 0.406, 0.8405], ["H", "8f", 0.1256, 0.2605, 0.7803], ["H", "8f", 0.1716, 0.46, 0.0588], ["H", "8f", 0.2208, 0.3069, 0.7047]], "relaxed_in": "r²SCAN+rVV10", "starting_structure": "a calculated one from the Open Quantum Materials Database"}, "ground_state": {"method": "r²SCAN+rVV10", "program": "dft", "energy_above_hull_meV_per_atom": 151, "magnetic_order": "none"}, "notes_on_the_results": {"notes": ["In 10²¹ V/m², Vzz comes out as +49.2 (asymmetry 0.04) at Pt. That isn't given as a value, since it's what is left of large parts that cancel, on which our codes have disagreed.", "By Löwdin's projections, N1's p orbital along the axis of Vzz holds 1.45 electrons, and the two across it 1.19 each on average; N2's p orbital along the axis of Vzz holds 1.46 electrons, and the two across it 1.18 each on average. These counts move charge from anions to cations, so they compare only between sites with like neighbours, and to about 0.03 electron. In our tests such counts followed large changes of a gradient, but not always those of about 10%.", "Where the asymmetry is near 1, Vzz's sign and axis say little."]}, "run_times": {"this_property": ["r²SCAN+rVV10 single point with electric field gradients (44 atoms, 80 k-points): 18 s on 16 vCPUs (AMD EPYC).", "r²SCAN+rVV10 single point (44 atoms, 80 k-points): 26 s on 16 vCPUs (AMD EPYC).", "Together these used 12 vCPU-minutes."]}}